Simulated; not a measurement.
{"formula": "Sr2Mg15In2", "space_group": "R-3m", "property": "optical response and colour of a metal", "method": {"name": "r²SCAN", "program": "dft", "known_error": "In our tests on 21 metals, its reflectance near 633 nm missed the measured one by 4 percentage points in the median, but by 19 to 28 in copper, TiN and AuAl₂, and in an earlier test by 38 in VN."}, "notes": ["The spectrum is that of independent particles, without local fields or spin–orbit coupling. The free electrons' damping isn't calculated, but taken as 0.1 eV. The transitions between bands are smeared by 0.1 eV, and their lifetimes, which would smooth peaks and dips, are left out.", "A reflectance is a flat surface's at normal incidence, and the colour is that of its mirror reflection in daylight. They and ε are means over polarisations. The film is free-standing and has that mean ε, and the sunlight is AM1.5G. The sphere is far smaller than the wavelength, and a value for a range is a mean over photon energy.", "The lowest plasmon is taken as the first energy at which ε₁ rises through zero with an ε₂ under 2, or under 5 if that zero is sharp. The strongest peak of energy loss can lie far higher. Over 8 eV ε₁ often grazes zero, so the plasmon can be many eV wide, and another zero could have counted. Its energy hasn't been tested against measurement."], "values": {"unscreened_plasma_energy_of_free_electrons_eV": 3.39, "least_unscreened_plasma_energy_over_polarisations_eV": 3.2, "polarisation_of_plasmon_and_onset": "along c", "lowest_plasmon_eV": 10.49, "interband_onset_eV": null, "reflectance_percent": {"450 nm": 81, "550 nm": 81, "633 nm": 80, "650 nm": 80}, "permittivity_at_633_nm": {"ε1": -27, "ε2": 21}, "interband_ε2": {"0.5 eV": 126, "0.75 eV": 74, "1 eV": 66, "1.25 eV": 56, "1.5 eV": 46, "2 eV": 19, "3 eV": 5.2, "5 eV": 1.2}, "plasmonic_quality_−ε1/ε2_at_633_nm": 1.3, "colour_CIELAB": {"L*": 92, "a*": 0, "b*": 0, "C*": 0}, "sunlight_absorbed_by_an_opaque_piece_percent": 22, "daylight_through_a_10_nm_film_percent": 20, "width_of_hyperbolic_range_eV": 0.0, "absorption_of_a_small_sphere_in_water_um2_per_um3": {"400 to 700 nm": 9.0, "700 to 1350 nm": 2.4}, "mean_interband_ε2_from_800_to_2500_nm": 68}, "structure": {"cell": {"a": 10.447, "c": 15.327}, "sites": [["Sr", "6c", 0, 0, 0.3328], ["Mg", "9d", 0.5, 0, 0.5], ["Mg", "18f", 0.2982, 0, 0], ["Mg", "18h", 0.1654, 0.8346, 0.4885], ["In", "6c", 0, 0, 0.0989]], "relaxed_in": "r²SCAN", "starting_structure": "a calculated one from the Alexandria database"}, "ground_state": {"method": "r²SCAN", "program": "dft", "energy_above_hull_meV_per_atom": 30, "magnetic_order": "none"}, "notes_on_the_results": {"notes": ["The free electrons' plasma energy is 3.39 eV (3.2 across c and 3.8 along c). The plasmon is given for light polarised along c, where the crystal conducts best. With the transitions between bands, the lowest plasmon lies at 10.49 eV, where that polarisation's ε₁ rises through zero and ε₂, with the free electrons' part, is 0.10.", "For light polarised along c, the ε₂ of the transitions between bands is already over 1 at 0.3 eV, the lowest energy that is looked at, so no onset is given. A clear window, in which it stays under 1 just above the plasmon, is looked for only where the plasmon lies under 5 eV.", "The absorption of a small sphere of it in water has no strong, clear peak between 0.5 and 5 eV, but rises to 441 μm² per μm³ by 5 eV. The sphere's plasmon needs ε₁ near −3.5 and a small ε₂.", "From 0.3 eV, the lowest energy that is looked at, to 0.36 eV, ε₁ is negative for one polarisation and positive for another. But to count as hyperbolic it has to be larger in size than ε₂ in both, and no such range is 0.05 eV wide. Within that stretch it comes nearest at 0.32 eV, where ε is 3.6 + 202i across c and −77 + 209i along c."]}, "run_times": {"this_property": ["r²SCAN single point with independent-particle optics (19 atoms, 175 k-points, 242 bands, k·p interpolation between the k-points): 2.4 min on 16 vCPUs (Intel Xeon)."]}}